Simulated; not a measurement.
{"formula": "BPO4", "space_group": "I-4", "property": "the gap in a hybrid made for molecules, with unscreened exchange at long range", "method": {"name": "a long-range corrected hybrid, starting from the crystal as relaxed in r²SCAN", "program": "dft", "settings": {"hybrid": "CAM-B3LYP"}, "run_in": "CAM-B3LYP", "as_run": ["The DFT code calculated the crystal as relaxed in r²SCAN, with no atom moved, in CAM-B3LYP, which has 19% exact exchange at short range and 65% at long range, with parameters fitted to molecules."], "in_general": "CAM-B3LYP (Yanai et al., 2004) and LC-ωPBE (Vydrov and Scuseria, 2006) lack a crystal's screening. Spin–orbit coupling and zero-point motion are left out. Allowing for those, in our tests CAM-B3LYP's gaps were 1 to 3 eV too wide in semiconductors and main-group oxides, and LC-ωPBE's 4 to 5, reaching 5 and 7 with partly filled d shells. CAM-B3LYP was within about 1 eV in alkali halides and alkaline-earth fluorides. The DFT code gives the levels and the moments. Our own scripts find the band edges, taking levels between the k-mesh's points from a like hybrid of shorter range."}, "notes": ["The DFT code calculated the crystal as relaxed in r²SCAN, with no atom moved, in CAM-B3LYP, which has 19% exact exchange at short range and 65% at long range, with parameters fitted to molecules."], "structure": {"cell": {"a": 4.352, "c": 6.659}, "sites": [["B", "2a", 0, 0, 0], ["P", "2c", 0, 0.5, 0.25], ["O", "8g", 0.1387, 0.2414, 0.1231]], "relaxed_in": "r²SCAN", "starting_structure": "a measured one from the Crystallography Open Database"}, "values": {"band_gap_by_CAM-B3LYP_in_eV": 12.76}, "notes_on_the_results": {"notes": ["Band gap (CAM-B3LYP): 12.76 eV, indirect, from the zone-boundary point k = (0, 0, 1) to Γ. The least direct gap is 13.03 eV, at Γ. r²SCAN's own gap is 8.26 eV, and its least direct gap is 8.47 eV. Here k is in the reciprocal axes of the conventional cell."]}, "run_times": {"this_calculation": ["CAM-B3LYP single point (6 atoms, 75 k-points): 7 s on 16 vCPUs (AMD EPYC).", "The DFT code, double-range-separated hybrid single point with band energies (6 atoms, 75 k-points, bands at 6 k-points): 8 s on 16 vCPUs (AMD EPYC).", "Together these used 4.0 vCPU-minutes."]}}